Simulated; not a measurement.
{"formula": "Os", "space_group": "P6_3/mmc", "property": "the bulk modulus, at the volume where the RPA's energy is least", "method": {"name": "the RPA on the bulk modulus, starting from the crystal as relaxed in r²SCAN", "program": "VASP 6.6.1; our DFT code", "by_quantity": ["bulk modulus: RPA"], "in_general": "Exact exchange plus correlation in the random-phase approximation (RPA), on r²SCAN's orbitals, at five volumes, without vibrations. The ground state's own method gives the curve's shape. Against measurements listed by Goldzak et al. (2022) and Levämäki et al. (2014), it missed on average by 2% for seven simple insulators, 4% for ten nonmagnetic transition metals and 7% for five soft metals. r²SCAN missed by 3, 8 and 6%. VASP gives the exchange and correlation energies, or our DFT code for a soft metal, and in a check the other repeats them. Our own scripts choose the cells, combine and extrapolate the runs, and fit the curve.", "caveats": ["The error is judged from the energies' scatter and their changes with the settings, and from the error of the volume, on which a modulus depends steeply. It leaves out the RPA's own error."]}, "notes": ["The error is judged from the energies' scatter and their changes with the settings, and from the error of the volume, on which a modulus depends steeply. It leaves out the RPA's own error. The calculations went as far as 196 k-points."], "structure": {"cell": {"a": 2.738, "c": 4.316}, "sites": [["Os", "2c", "1/3", "2/3", 0.25]], "relaxed_in": "r²SCAN", "starting_structure": "a measured one from the Crystallography Open Database"}, "values": {"bulk_modulus_by_the_RPA_in_GPa": 416}, "notes_on_the_results": {"notes": ["VASP calculated the energy by the RPA, with exact exchange, on r²SCAN's orbitals, at 11.47, 12.68, 14.01, 15.49 and 17.12 Å³ per atom. The cell's shape changes as it does under a slight pressure in r²SCAN.", "Bulk modulus by the RPA: 416 ± 20 GPa, at zero pressure and without vibrations. That is at 13.99 Å³ per atom, where its energy is least.", "From the same cells r²SCAN gives 428 GPa, at its own 14.01 Å³ per atom. The two methods' own moduli differ by no more than the error, so this doesn't settle which is the larger.", "At those volumes the RPA's energy lies 847, 188, 0, 167 and 613 meV per atom above the lowest of them, and r²SCAN's figures are 896, 204, 0, 171 and 621.", "r²SCAN's curve is scaled and tilted to fit the RPA's energies, which scatter about it by 2.6 meV per atom. The symmetry is kept, so nothing here tests whether the crystal is stable."], "on_the_method": {"uncertainty_of_the_calculation": {"bulk modulus": "19 GPa"}}}, "run_times": {"this_calculation": ["Our DFT code, r²SCAN relaxation in a fixed cell, 7 runs (2 atoms, 9,216 k-points, 1 step): 10 to 23 s each on 4 vCPUs, summing to 1.9 min."]}}